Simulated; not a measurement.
{"title": "Electromigration barriers: the Ni vacancy on NiSi2(311)", "crystal": {"formula": "NiSi2", "structure": "fluorite", "space group": "Fm-3m (225)", "note": "Which defect holds an excess of Si is unsure. ", "r²SCAN conventional cell's edges in Å, and its angles": [5.386, 5.386, 5.386, 90.0, 90.0, 90.0]}, "face": "An ideal cut, bare and relaxed, with no search for a reconstruction or segregation. It has Si outermost. Of this plane's 3 ideal cuts it's the lowest in r²SCAN, at the exact composition. Those cuts are all between whole layers. A face with only part of its top layer wasn't among them, and can be lower.", "method": "Plane-wave PAW DFT, in a periodic slab of 85 atoms, 8.8 Å thick, with its lowest layers held, about 15 Å of vacuum and a dipole correction, at the perfect crystal's lattice at 0 K, with no spin–orbit coupling or zero-point energy. The learned potential PET-MAD proposed the starting structures, and gives none of the values. Structures and vibrations are r²SCAN's, without spin, with 0.25 eV of Gaussian smearing and k-points about 0.25 Å⁻¹ apart. Energies are single points on an interpolated mesh that is twice as fine, extrapolated from 0.15 eV of smearing to none, each with a search for lower electronic and magnetic states at 0.27 Å⁻¹. PBEsol and RPBE take those structures, scaled to their own volumes of the crystal. The smooth cutoff's middle is 480 eV in r²SCAN and 360 eV in the others. The vibrations of form 3, form 2 and the saddle of hop 12 were run separately, in 25 minutes on an H100, and aren't among its listed runs.", "lab_check": "This method missed its lab check. The main method differed from 11 measured barriers of a metal's own adatom, on faces of Al, Cu, Ir, Rh and W, by 22% on average (9 too high), and gave no value for 1 more. Our limit for passing is 20%. Vacancies, formation energies and compounds' faces are unchecked.", "our_tests": "In r²SCAN, on pure metals, larger slabs moved 47 defects' easiest barriers on average by 5% of their mean size (0.29 eV at most, and 8 by over 10%), their formation energies by 10% (0.22 eV, and 22), and 39 activation energies by 4% (0.28 eV, and 7). Denser k-points moved barriers and activation energies by under 1% on average, and δD's prefactor by up to twofold. Compounds' faces weren't tested so. A search can miss a lower form or route. ", "about": "As this defect travels it carries 1 Ni atom the other way. A migration barrier is the highest saddle of the lowest route found on which the defect advances without end, over the lowest form that has the same atoms, which needn't lie on that route. How much it carries depends on its number too, so the activation energy adds its formation energy, with atoms taken from or given to the bulk. That is an effective energy at 300 °C, with the chemical potentials that the bulk's single defects set at the exact composition. δD is its number per area in equilibrium, with its vibrations' entropy, times its diffusion coefficient and an atom's volume, on a terrace with no steps or thermal expansion. Neither δD nor the activation energy is given where it forms for under 0.15 eV in this slab, since a face with so cheap a defect wouldn't stay as it was cut. Rates are from classical harmonic transition-state theory, with the forms in equilibrium with each other, and are poor for barriers under about 0.15 eV. All methods use r²SCAN's vibrations of all the free atoms, in which any mode under 0.7 THz counts as that, but for a saddle's unstable one. Diffusion is that of a walk on the listed hops. A hop with no prefactor of its own takes that of r²SCAN's limiting one, and a form with no vibrations of its own takes the entropy of r²SCAN's lowest. The walk's count of parallel paths can be threefold off. The temperatures stand for a working chip, an accelerated test and the hottest step in making its wiring, at zero pressure. The current's force isn't calculated here. Lengths are in Å, volumes in Å³, charges in e and moments in μB. Bader charges are rough, and are left out where the program found their basins unstable. In r²SCAN the Ni vacancy on (311) rests at 0 K as Si vacancy and Si on Ni's site, which is 0.57 eV lower, and its barrier counts from there.", "search": {"about": "The potential tried hops of near atoms of either element into an empty site, and of two in a chain where one alone fell back. The defect had to stay within about 5 Å across, with at most three further misplaced atoms or empty sites, and no deeper than 1.6 Å. That width left out its displaced neighbours. A second search, from another seed, went on from the first. It sought no saddle over 7 eV. r²SCAN screened the likely hops by single points, and refined the lowest routes by climbing-image elastic bands.", "on the potential": {"forms": 111, "elastic bands": 1008}, "in r²SCAN": {"single points": 43, "relaxations": 19, "elastic bands": 23}}, "effective formation energy of its lowest form, eV": {"r²SCAN": -0.54, "PBEsol": -0.08, "RPBE": -0.29, "spread": "0.46 eV, or 154% of their mean size"}, "supercell": [[9.5214, -6.3158, 0.0], [9.5214, 6.3158, 0.0], [0.0, 0.0, 24.0]], "top layers of the clean face, in r²SCAN": {"Si": {"mean Bader charge": 0.23}, "Ni": {"mean Bader charge": -0.82}}, "forms, with energies over each method's lowest": [{"form": 1, "energy, eV": {"r²SCAN": 0.0, "PBEsol": 0.0, "RPBE": 0.0}, "in r²SCAN": {"parts": [{"part": "Si vacancy", "site's depth under the top": 0.0, "neighbours": {"Si": "1 at 2.41, 1 at 2.57, 1 at 2.65, 1 at 2.77", "Ni": "1 at 2.42"}, "neighbours in the perfect cell": {"Ni": "2 at 2.32", "Si": "2 at 2.60, 1 at 2.61"}, "neighbours' mean Bader charges": {"Si": 0.12, "Ni": -0.79}}, {"part": "Si on Ni's site", "site's depth under the top": 1.1, "neighbours": {"Si": "1 at 2.34, 2 at 2.36, 1 at 2.44, 1 at 2.87"}, "Bader charge": 0.03}], "the parts' distances from each other, from an antisite's lattice site": [2.32], "other atoms far off any site, with that distance": [["Si", 0.72], ["Si", 0.69]], "structure": {"elements, in order": "Si25Ni10Si35Ni14", "positions": [[1.9043, 0.5742, 6.5], [11.4256, -1.1484, 7.312], [13.3299, -2.8708, 8.124], [11.4256, -4.5933, 8.936], [0.0, 0.0, 9.7479], [5.7128, 0.5742, 6.5], [15.2342, -1.1484, 7.312], [7.6171, 3.445, 8.124], [5.7128, 1.7225, 8.936], [3.8085, 0.0, 9.7479], [9.5214, 0.5742, 6.5], [9.5214, 5.1674, 7.312], [11.4256, 3.445, 8.124], [9.5214, 1.7225, 8.936], [7.6171, 0.0, 9.7479], [13.3299, 0.5742, 6.5], [3.8085, -1.1484, 7.312], [5.7128, -2.8708, 8.124], [13.3299, 1.7225, 8.936], [11.4256, 0.0, 9.7479], [17.1385, 0.5742, 6.5], [7.6171, -1.1484, 7.312], [9.5214, -2.8708, 8.124], [7.6171, -4.5933, 8.936], [15.2342, 0.0, 9.7479], [3.8085, 1.1483, 7.718], [11.4256, -2.2967, 9.3419], [7.6171, 1.1483, 7.718], [15.2342, -2.2967, 9.3419], [11.4256, 1.1483, 7.718], [9.5214, 4.0191, 9.3419], [15.2342, 1.1483, 7.718], [3.8085, -2.2967, 9.3419], [9.5214, -5.1675, 7.718], [7.6171, -2.2967, 9.3419], [13.3249, -1.768, 10.5419], [11.4209, -3.491, 11.3392], [3.8123, 1.0896, 12.2031], [13.4108, -0.689, 12.9809], [11.3835, -2.599, 13.9912], [3.8334, 2.2583, 14.5671], [0.1046, -0.7796, 14.4228], [7.6193, 4.4984, 10.5963], [5.7096, 2.8288, 11.3398], [7.6224, 1.0189, 12.1984], [17.1744, -0.6953, 12.9942], [15.1634, -2.4417, 13.939], [7.4788, 2.0776, 14.6764], [5.8024, 0.3043, 15.347], [11.4189, 4.508, 10.6108], [9.5155, 2.8343, 11.3916], [11.4454, 0.9822, 12.208], [2.0053, -0.684, 13.0278], [9.5246, 3.2201, 14.1127], [11.593, 2.0405, 14.629], [9.5749, 0.541, 15.1873], [5.709, -1.771, 10.5372], [13.3235, 2.8262, 11.3317], [15.2377, 1.0681, 12.2145], [5.7592, -0.703, 12.9578], [3.8582, -2.4048, 13.8965], [15.1605, 2.3342, 14.6043], [13.3486, 0.3618, 15.326], [9.5193, -1.7552, 10.5334], [7.6023, -3.5021, 11.3065], [9.5157, -5.2563, 12.2206], [9.5652, -0.7269, 12.9403], [7.5678, -2.4902, 13.9132], [9.3699, -4.035, 14.5152], [17.3843, 0.5048, 15.3253], [1.898, 0.5, 10.9871], [13.3251, -2.9471, 12.4727], [5.7123, 0.5253, 10.9531], [7.5639, 3.2922, 12.5908], [3.9361, -0.0733, 14.1307], [9.5232, 0.5504, 10.9459], [11.4569, 3.2714, 12.5785], [7.6727, -0.2061, 14.1196], [13.3419, 0.5255, 10.9552], [5.7135, -2.9698, 12.4651], [11.4803, -0.2758, 14.1356], [17.1378, 0.4932, 10.9799], [9.4918, -2.9665, 12.4311], [15.3275, -0.0388, 14.2206]]}}}, {"form": 2, "energy, eV": {"r²SCAN": 0.07, "PBEsol": 0.19, "RPBE": 0.11}, "in r²SCAN": {"parts": [{"part": "Si vacancy", "site's depth under the top": 0.0}, {"part": "Si on Ni's site", "site's depth under the top": 1.1}], "the parts' distances from each other, from an antisite's lattice site": [2.32], "other atoms far off any site, with that distance": [["Si", 1.7]], "its vibrations' entropy over form 1's, in k": -0.1, "its share of these defects at 300 °C": 0.16}}, {"form": 3, "energy, eV": {"r²SCAN": 0.08, "PBEsol": 0.31, "RPBE": 0.08}, "in r²SCAN": {"parts": [{"part": "Si vacancy", "site's depth under the top": 0.6}, {"part": "Ni vacancy", "site's depth under the top": 1.1}, {"part": "Si adatom", "height over the top": 0.35, "straight beneath": "Si, 4.2 down", "neighbours": {"Si": "1 at 2.36, 1 at 2.39, 1 at 2.45"}}], "the parts' distances from each other": [2.41, 2.13, 3.56], "other atoms far off any site, with that distance": [["Si", 1.43], ["Si", 1.13]], "its vibrations' entropy over form 1's, in k": -0.6, "its share of these defects at 300 °C": 0.08}}, {"form": 4, "energy, eV": {"r²SCAN": 0.15, "PBEsol": 0.29, "RPBE": 0.16}, "in r²SCAN": {"parts": [{"part": "Si vacancy", "site's depth under the top": 0.0}, {"part": "Ni vacancy", "site's depth under the top": 1.1}, {"part": "Si adatom", "height over the top": 0.52, "straight beneath": "Si, 4.5 down", "neighbours": {"Si": "1 at 2.35, 2 at 2.44"}}], "the parts' distances from each other": [2.32, 2.36, 3.88]}}, {"form": 5, "energy, eV": {"r²SCAN": 0.57, "PBEsol": 0.45, "RPBE": 0.53}, "in r²SCAN": {"parts": [{"part": "Ni vacancy", "site's depth under the top": 1.1}]}}, {"form": 6, "energy, eV": {"r²SCAN": 0.9, "PBEsol": 0.93, "RPBE": 0.83}, "in r²SCAN": {"parts": [{"part": "Si vacancy", "site's depth under the top": 0.0}, {"part": "Si vacancy", "site's depth under the top": 0.0}, {"part": "Si on Ni's site", "site's depth under the top": 1.1}, {"part": "Si on Ni's site", "site's depth under the top": 1.1}, {"part": "Ni adatom", "height over the top": -0.56, "straight beneath": "Si, 4.1 down", "neighbours": {"Si": "1 at 2.15, 1 at 2.29, 1 at 2.30, 1 at 2.46, 1 at 2.59, 1 at 2.66", "Ni": "1 at 2.53"}}], "the parts' distances from each other, from an antisite's lattice site": [3.81, 2.32, 2.32, 2.24, 2.32, 5.86, 4.23, 3.81, 2.3, 2.63], "other atoms far off any site, with that distance": [["Si", 1.52], ["Si", 0.79]]}}, {"form": 7, "energy, eV": {"r²SCAN": 1.08, "PBEsol": 1.11, "RPBE": 0.98}, "in r²SCAN": {"parts": [{"part": "Ni vacancy", "site's depth under the top": 1.1}, {"part": "Ni vacancy", "site's depth under the top": 1.1}, {"part": "Ni adatom", "height over the top": -0.58, "straight beneath": "Si, 4.1 down", "neighbours": {"Si": "1 at 2.21, 1 at 2.27, 3 at 2.32", "Ni": "1 at 2.45"}}], "the parts' distances from each other": [3.81, 2.71, 2.56], "other atoms far off any site, with that distance": [["Si", 0.97], ["Si", 0.67]]}}, {"form": 8, "energy, eV": {"r²SCAN": 1.15, "PBEsol": 1.2, "RPBE": 1.06}, "in r²SCAN": {"parts": [{"part": "Ni vacancy", "site's depth under the top": 1.1}, {"part": "Ni vacancy", "site's depth under the top": 1.1}, {"part": "Ni adatom", "height over the top": -0.59, "straight beneath": "Si, 4.1 down", "neighbours": {"Si": "1 at 2.20, 1 at 2.28, 3 at 2.32", "Ni": "1 at 2.44"}}], "the parts' distances from each other": [3.81, 2.64, 2.64], "other atoms far off any site, with that distance": [["Si", 0.85], ["Si", 0.84], ["Si", 0.62], ["Si", 0.62], ["Si", 0.6]]}}, {"form": 9, "energy, eV": {"r²SCAN": 1.18, "PBEsol": 1.39, "RPBE": 1.05}, "in r²SCAN": {"parts": [{"part": "Si vacancy", "site's depth under the top": 0.6}, {"part": "Ni vacancy", "site's depth under the top": 1.1}, {"part": "Ni vacancy", "site's depth under the top": 1.1}, {"part": "Si adatom", "height over the top": 0.32, "straight beneath": "no atom", "neighbours": {"Si": "2 at 2.38, 1 at 2.45"}}, {"part": "Ni adatom", "height over the top": -0.64, "straight beneath": "Si, 4.1 down", "neighbours": {"Si": "1 at 2.20, 1 at 2.24, 1 at 2.29, 1 at 2.37, 1 at 2.47", "Ni": "1 at 2.43"}}], "the parts' distances from each other": [2.41, 4.51, 2.19, 4.43, 3.81, 3.46, 2.46, 3.38, 2.8, 4.31], "other atoms far off any site, with that distance": [["Si", 1.05], ["Si", 0.95], ["Si", 0.83]]}}, {"form": 10, "energy, eV": {"r²SCAN": 1.24, "PBEsol": 1.3, "RPBE": 1.12}, "in r²SCAN": {"parts": [{"part": "Si vacancy", "site's depth under the top": 0.0}, {"part": "Ni vacancy", "site's depth under the top": 1.1}, {"part": "Si on Ni's site", "site's depth under the top": 1.1}, {"part": "Ni adatom", "height over the top": -0.65, "straight beneath": "Si, 4.1 down", "neighbours": {"Si": "1 at 2.21, 1 at 2.26, 1 at 2.28, 1 at 2.39, 1 at 2.42", "Ni": "1 at 2.44"}}], "the parts' distances from each other, from an antisite's lattice site": [2.32, 2.32, 2.6, 3.81, 2.9, 2.44], "other atoms far off any site, with that distance": [["Si", 1.17], ["Si", 0.94], ["Si", 0.63]]}}, {"form": 11, "energy, eV": {"r²SCAN": 1.52, "PBEsol": 1.33, "RPBE": 1.29}, "in r²SCAN": {"parts": [{"part": "Si vacancy", "site's depth under the top": 0.0}, {"part": "Ni vacancy", "site's depth under the top": 1.1}, {"part": "Si on Ni's site", "site's depth under the top": 1.1}, {"part": "Ni adatom", "height over the top": -0.55, "straight beneath": "Si, 4.1 down", "neighbours": {"Si": "1 at 2.17, 1 at 2.30, 1 at 2.32, 1 at 2.45, 1 at 2.47, 1 at 2.52", "Ni": "1 at 2.53"}}], "the parts' distances from each other, from an antisite's lattice site": [5.86, 2.32, 4.25, 3.81, 2.7, 2.33]}}], "hops, with energies likewise": [{"hop": 1, "from form": 2, "to form": 1, "moves": ["Si goes 1.69 Å, from Ni's site to Si's site", "Si goes 1.52 Å, from off the sites to Ni's site"], "saddle, eV": {"r²SCAN": 0.38, "PBEsol": 0.45, "RPBE": 0.38}}, {"hop": 2, "from form": 2, "to form": 1, "moves": ["Si goes 1.57 Å, from off the sites to Si's site", "Si goes 1.13 Å"], "saddle, eV": {"r²SCAN": 0.51, "PBEsol": 0.5, "RPBE": 0.5}}, {"hop": 3, "from form": 4, "to form": 5, "moves": ["Si goes 2.15 Å, from off the sites to Si's site"], "saddle, eV": {"r²SCAN": 0.71, "PBEsol": 0.69, "RPBE": 0.66}}, {"hop": 4, "from form": 1, "to form": 5, "moves": ["Si goes 2.58 Å, from Ni's site to Si's site"], "saddle, eV": {"r²SCAN": 0.77, "PBEsol": 0.61, "RPBE": 0.68}}, {"hop": 5, "from form": 7, "to form": 8, "moves": ["Si goes 1.15 Å"], "saddle, eV": {"r²SCAN": 1.29, "PBEsol": 1.27, "RPBE": 1.17}}, {"hop": 6, "from form": 10, "to form": 6, "moves": ["Si goes 2.01 Å, from Si's site to Ni's site"], "saddle, eV": {"r²SCAN": 1.5, "PBEsol": 1.48, "RPBE": 1.33}}, {"hop": 7, "from form": 7, "to form": 9, "moves": ["Si goes 1.97 Å, from Si's site to off the sites", "Si goes 1.38 Å, from Si's site to off the sites", "Si swings aside and back"], "saddle, eV": {"r²SCAN": 1.61, "PBEsol": 1.71, "RPBE": 1.41}}, {"hop": 8, "from form": 8, "to form": 9, "moves": ["Si goes 1.98 Å, from Si's site to off the sites", "Si goes 1.45 Å, from Si's site to off the sites"], "saddle, eV": {"r²SCAN": 1.65, "PBEsol": 1.74, "RPBE": 1.45}, "note": "To within 0.15 Å, its saddle is also that of this hop in another orientation, and they share its rate in the diffusion."}, {"hop": 9, "from form": 2, "to form": 6, "moves": ["Ni goes 2.44 Å, from Ni's site to off the sites", "Si goes 2.26 Å, from Si's site to Ni's site"], "saddle, eV": {"r²SCAN": 1.68, "PBEsol": 1.71, "RPBE": 1.38}, "r²SCAN Vineyard prefactor from form 1, THz": 50.0}, {"hop": 10, "from form": 8, "to form": 10, "moves": ["Si goes 1.67 Å, from Si's site to Ni's site", "Si goes 0.91 Å"], "saddle, eV": {"r²SCAN": 1.71, "PBEsol": 1.67, "RPBE": 1.54}, "r²SCAN Vineyard prefactor from form 1, THz": 410.0}, {"hop": 11, "from form": 8, "to form": 11, "moves": ["Si goes 1.77 Å, from Si's site to Ni's site", "Si goes 1.13 Å"], "saddle, eV": {"r²SCAN": 1.77, "PBEsol": 1.59, "RPBE": 1.5}}, {"hop": 12, "from form": 10, "to form": 9, "moves": ["Si goes 2.05 Å, from Si's site to off the sites"], "saddle, eV": {"r²SCAN": 1.83, "PBEsol": 1.83, "RPBE": 1.62}, "r²SCAN Vineyard prefactor from form 1, THz": 89.0}, {"hop": 13, "from form": 7, "to form": 10, "moves": ["Si goes 1.76 Å, from Si's site to Ni's site"], "saddle, eV": {"r²SCAN": 1.91, "PBEsol": 1.84, "RPBE": 1.7}}], "directions": {"along [0-11]": {"the hops in one period of r²SCAN's route, each in some orientation and sense": [10, 6, 9, 1, 2, 9, 6, 10], "limiting hop": {"r²SCAN": 10, "PBEsol": 9, "RPBE": 10}, "migration barrier, eV": {"r²SCAN": 1.71, "PBEsol": 1.71, "RPBE": 1.54, "spread": "0.17 eV, or 10% of their mean size"}, "each method's limiting saddle over the plain Ni vacancy on (311), eV": {"r²SCAN": 1.14, "PBEsol": 1.26, "RPBE": 1.01}, "rates": {"r²SCAN unstable mode, i THz": 2.7, "r²SCAN Vineyard prefactor from form 1, in the fixed cell, THz": 410.0, "prefactor in a method with another limiting hop or lowest form, from r²SCAN's vibrations of those, as used, THz": {"PBEsol": 50.0}, "log10 of the passages over one such saddle each way, per second, over the number of defects in the lowest form": {"100 °C": {"r²SCAN": -8.5, "PBEsol": -9.4, "RPBE": -6.2, "spread": 3.2}, "300 °C": {"r²SCAN": -0.5, "PBEsol": -1.4, "RPBE": 1.0, "spread": 2.4}, "400 °C": {"r²SCAN": 1.8, "PBEsol": 0.9, "RPBE": 3.1, "spread": 2.2}}}, "log10 of the defect's own diffusion coefficient at 300 °C, in cm²/s": {"r²SCAN": -16.8, "PBEsol": -16.8, "RPBE": -14.6}, "limiting saddle, in r²SCAN": {"moving atoms": [{"element": "Si", "off the straight line": 0.14, "neighbours": {"Ni": "1 at 2.41", "Si": "2 at 2.44, 1 at 2.51, 1 at 2.89, 1 at 2.92"}, "Bader charge": 0.14}, {"element": "Si", "off the straight line": 0.04, "neighbours": {"Ni": "1 at 2.35", "Si": "1 at 2.38, 1 at 2.44, 1 at 2.51, 1 at 2.84"}, "Bader charge": 0.13}], "structure": {"elements, in order": "Si25Ni10Si35Ni14", "positions": [[1.9043, 0.5742, 6.5], [11.4256, -1.1484, 7.312], [13.3299, -2.8708, 8.124], [11.4256, -4.5933, 8.936], [0.0, 0.0, 9.7479], [5.7128, 0.5742, 6.5], [15.2342, -1.1484, 7.312], [7.6171, 3.445, 8.124], [5.7128, 1.7225, 8.936], [3.8085, 0.0, 9.7479], [9.5214, 0.5742, 6.5], [9.5214, 5.1674, 7.312], [11.4256, 3.445, 8.124], [9.5214, 1.7225, 8.936], [7.6171, 0.0, 9.7479], [13.3299, 0.5742, 6.5], [3.8085, -1.1484, 7.312], [5.7128, -2.8708, 8.124], [13.3299, 1.7225, 8.936], [11.4256, 0.0, 9.7479], [17.1385, 0.5742, 6.5], [7.6171, -1.1484, 7.312], [9.5214, -2.8708, 8.124], [7.6171, -4.5933, 8.936], [15.2342, 0.0, 9.7479], [3.8085, 1.1483, 7.718], [11.4256, -2.2967, 9.3419], [7.6171, 1.1483, 7.718], [15.2342, -2.2967, 9.3419], [11.4256, 1.1483, 7.718], [9.5214, 4.0191, 9.3419], [15.2342, 1.1483, 7.718], [3.8085, -2.2967, 9.3419], [9.5214, -5.1675, 7.718], [7.6171, -2.2967, 9.3419], [13.3288, -1.8335, 10.6354], [11.4243, -3.4541, 11.3841], [3.8003, 0.9966, 12.14], [13.3747, -0.7023, 13.0577], [11.3862, -2.3521, 13.8771], [3.4232, 1.4726, 14.4391], [1.2213, 0.4046, 14.9765], [7.6275, 4.5513, 10.5446], [5.7143, 2.8515, 11.4004], [7.6221, 1.0788, 12.2097], [17.1627, -0.6794, 12.9558], [15.3085, -2.4405, 13.9063], [7.4617, 2.2202, 14.5926], [5.2509, -0.0871, 15.1386], [11.4166, 4.5608, 10.5414], [9.5527, 2.8358, 11.3479], [11.4306, 1.1326, 12.1771], [1.9978, -0.5748, 12.8791], [9.0913, 3.9225, 14.4107], [11.3857, 2.1584, 14.7009], [9.4898, 0.537, 15.2936], [5.7169, -1.7886, 10.5478], [13.3236, 2.7922, 11.3347], [15.2305, 1.0758, 12.2418], [5.7196, -0.7003, 12.8997], [4.125, -2.2113, 14.4065], [15.2392, 2.2996, 14.6386], [13.3116, 0.5682, 15.2736], [9.5156, -1.789, 10.5699], [7.5843, -3.4726, 11.3568], [9.5878, -5.2921, 12.3719], [9.4462, -0.6791, 13.0129], [7.6126, -2.492, 14.0187], [9.6604, -3.7375, 14.7502], [17.5038, -0.3831, 15.2882], [1.8892, 0.5757, 10.9016], [13.3249, -3.0709, 12.7722], [5.7049, 0.5361, 10.9568], [7.6731, 3.379, 12.4856], [1.8028, -1.9085, 14.6585], [9.5184, 0.5168, 10.967], [11.468, 3.4003, 12.4811], [7.5001, -0.087, 14.225], [13.3396, 0.4728, 10.9793], [5.6557, -2.9444, 12.5157], [11.4037, -0.087, 14.08], [17.1587, 0.5384, 10.9881], [9.4727, -2.9816, 12.5286], [15.3089, -0.0843, 14.242]]}}}, "across [0-11]": "The search found no route that advances without end."}, "for reference, copper's vacancy on (111), calculated alike": {"migration barrier, eV": {"r²SCAN": 0.74, "PBEsol": 0.75, "RPBE": 0.63}, "activation energy, with its formation, eV": {"r²SCAN": 1.61, "PBEsol": 1.68, "RPBE": 1.35}}, "doubts": ["In r²SCAN the Ni vacancy on (311) forms for under 0.15 eV, so in equilibrium this face wouldn't stay as it was cut.", "In r²SCAN the Si vacancy on (311) forms for under 0.15 eV, so in equilibrium this face wouldn't stay as it was cut.", "Some of these results are doubtful; see the notes after them."], "notes_on_the_results": {"doubts": ["The potential's search left paths untried or unsettled that might be lower.", "On the potential it also had a lower form that was too wide, deep or tangled to be followed.", "Its lowest form, or one on its route, disturbs atoms half a cell apart, and so feels its own image. A larger cell could change its energies by more than in our tests. ", "A repeat in a wider cell, of 136 sites, gave no result, since even without the defect it has an unstable mode, which may be an error of the k-points or the functional.", "In r²SCAN the Si adatom on (311) forms for under 0.15 eV, so in equilibrium this face wouldn't stay as it was cut."]}, "run_times": ["r²SCAN relaxation of the crystal, and its stresses in each functional, in the DFT code (3 atoms): 18 s on 16 vCPUs (AMD EPYC).", "r²SCAN relaxation of the clean face in the DFT code (17 atoms): 28 s on 16 vCPUs (Intel Xeon).", "r²SCAN relaxation (85 atoms): 33 s on 16 vCPUs (AMD EPYC).", "r²SCAN single point, with a search for lower electronic states, in the DFT code, 27 runs (84 to 136 atoms): 20 to 43 s each on one H100.", "PBEsol single point, with a search for lower electronic states, in the DFT code, 27 runs (84 to 136 atoms): 13 to 35 s each on one H100.", "RPBE single point, with a search for lower electronic states, in the DFT code, 27 runs (84 to 136 atoms): 13 to 35 s each on one H100.", "r²SCAN vibrations in the DFT code, 2 runs (85 to 136 atoms): 64 to 102 s each on one H100.", "search for forms and paths on a learned potential (84 atoms): 7,921 s on 16 vCPUs (AMD EPYC).", "r²SCAN single points on proposed structures in the DFT code, 5 runs (84 atoms): 183 to 620 s each on 16 vCPUs (AMD EPYC, Intel Xeon).", "r²SCAN relaxation, 20 runs (84 to 136 atoms): 9 to 24 s each on one H100.", "r²SCAN climbing-image elastic band in the DFT code, 23 runs (84 atoms): 25 to 66 s each on one H100.", "r²SCAN vibrations, for some of the atoms, in the DFT code, 14 runs (84 atoms): 118 to 153 s each on one H100.", "r²SCAN vibrations, for some of the atoms, in the DFT code, 2 runs (84 atoms): 3,468 to 10,166 s each on 16 vCPUs (AMD EPYC, Intel Xeon).", "search for forms and paths on a learned potential (84 atoms): 4,092 s on 32 vCPUs (AMD EPYC).", "r²SCAN single points on proposed structures in the DFT code, 3 runs (84 atoms): 14 to 28 s each on one H100."]}